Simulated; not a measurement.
{"series": "Responses to fields and strains: AlN with n As on anion sites, in a cell of 48 formula units, stress-free", "what_changes": "the number n", "about": "These values are gathered from the members' own records, and the series may have further members that aren't given here. A pair of members is compared in the methods that have both. The methods disagree on it if two put it in opposite orders, each by more than any stated margin, and it's otherwise too close to tell if one is within that margin. Signs are counted likewise. A percentage is null where the mean size is within the margin. Agreement between methods doesn't show that they're right.", "quantities": [{"quantity": "the wurtzite phase's static permittivity along c", "methods_and_checks": ["DFT, for one domain at 0 K, from structures that the learned potential PET-MAD proposed. Each functional has its own relaxations. Against measurements, the static permittivity of stress-free cells in r²SCAN+rVV10 had errors of −35 to +15% (9 values) in AlN and its alloys."], "members": [{"member": "n = 0 (Al48N48)", "r²SCAN+rVV10": 9.15, "r²SCAN": 9.17, "PBEsol": 9.79, "LDA": 9.53, "HSE06": 9.15}, {"member": "n = 1 (Al48N47As)", "r²SCAN+rVV10": 9.53, "r²SCAN": 9.54, "PBEsol": 10.25, "LDA": 9.98, "HSE06": 9.53}, {"member": "n = 2 (Al48N46As2)", "r²SCAN+rVV10": 9.93, "r²SCAN": 9.95, "PBEsol": 10.71, "LDA": 10.43, "HSE06": 9.92}, {"member": "n = 4 (Al48N44As4)", "r²SCAN+rVV10": 10.78, "r²SCAN": 10.81, "PBEsol": 11.72, "LDA": 11.41, "HSE06": 10.78}], "agreement": {"margin": 0.05, "all methods": {"on_each_member's_sign": {"agree": 4, "disagree": 0}, "on_each_pair's_order": {"agree": 6, "disagree": 0}}, "r²SCAN against r²SCAN+rVV10": {"on_each_member's_sign": {"agree": 4, "disagree": 0}, "on_each_pair's_order": {"agree": 6, "disagree": 0}, "mean_difference": 0.02, "mean_absolute_difference_as_percent_of_the_mean_size": 0.2, "mean_absolute_difference_in_changes_between_members_as_percent_of_their_mean_size": 1.1}, "PBEsol against r²SCAN+rVV10": {"on_each_member's_sign": {"agree": 4, "disagree": 0}, "on_each_pair's_order": {"agree": 6, "disagree": 0}, "mean_difference": 0.77, "mean_absolute_difference_as_percent_of_the_mean_size": 7.8, "mean_absolute_difference_in_changes_between_members_as_percent_of_their_mean_size": 18.1}, "LDA against r²SCAN+rVV10": {"on_each_member's_sign": {"agree": 4, "disagree": 0}, "on_each_pair's_order": {"agree": 6, "disagree": 0}, "mean_difference": 0.49, "mean_absolute_difference_as_percent_of_the_mean_size": 5.0, "mean_absolute_difference_in_changes_between_members_as_percent_of_their_mean_size": 15.1}, "HSE06 against r²SCAN+rVV10": {"on_each_member's_sign": {"agree": 4, "disagree": 0}, "on_each_pair's_order": {"agree": 6, "disagree": 0}, "mean_difference": -0.0025, "mean_absolute_difference_as_percent_of_the_mean_size": 0.0, "mean_absolute_difference_in_changes_between_members_as_percent_of_their_mean_size": 0.6}}}, {"quantity": "the wurtzite phase's e33, in C/m²", "methods_and_checks": ["DFT, for one domain at 0 K, from structures that the learned potential PET-MAD proposed. Each functional has its own relaxations. Against measurements, the constants e of stress-free cells in r²SCAN+rVV10 had errors of −13 to +24% (14 values) in AlN and its alloys."], "members": [{"member": "n = 0 (Al48N48)", "r²SCAN+rVV10": 1.51, "r²SCAN": 1.46, "PBEsol": 1.59, "LDA": 1.64, "HSE06": 1.53}, {"member": "n = 1 (Al48N47As)", "r²SCAN+rVV10": 1.52, "r²SCAN": 1.48, "PBEsol": 1.6, "LDA": 1.66, "HSE06": 1.54}, {"member": "n = 2 (Al48N46As2)", "r²SCAN+rVV10": 1.42, "r²SCAN": 1.38, "PBEsol": 1.49, "LDA": 1.55, "HSE06": 1.44}, {"member": "n = 4 (Al48N44As4)", "r²SCAN+rVV10": 1.39, "r²SCAN": 1.35, "PBEsol": 1.44, "LDA": 1.51, "HSE06": 1.4}], "agreement": {"margin": 0.015, "all methods": {"on_each_member's_sign": {"agree": 4, "disagree": 0}, "on_each_pair's_order": {"agree": 5, "disagree": 0, "too_close_to_tell": 1}}, "r²SCAN against r²SCAN+rVV10": {"on_each_member's_sign": {"agree": 4, "disagree": 0}, "on_each_pair's_order": {"agree": 5, "disagree": 0, "too_close_to_tell": 1}, "mean_difference": -0.0425, "mean_absolute_difference_as_percent_of_the_mean_size": 2.9, "mean_absolute_difference_in_changes_between_members_as_percent_of_their_mean_size": 6.3}, "PBEsol against r²SCAN+rVV10": {"on_each_member's_sign": {"agree": 4, "disagree": 0}, "on_each_pair's_order": {"agree": 5, "disagree": 0, "too_close_to_tell": 1}, "mean_difference": 0.07, "mean_absolute_difference_as_percent_of_the_mean_size": 4.8, "mean_absolute_difference_in_changes_between_members_as_percent_of_their_mean_size": 20.8}, "LDA against r²SCAN+rVV10": {"on_each_member's_sign": {"agree": 4, "disagree": 0}, "on_each_pair's_order": {"agree": 5, "disagree": 0, "too_close_to_tell": 1}, "mean_difference": 0.13, "mean_absolute_difference_as_percent_of_the_mean_size": 8.9, "mean_absolute_difference_in_changes_between_members_as_percent_of_their_mean_size": 12.5}, "HSE06 against r²SCAN+rVV10": {"on_each_member's_sign": {"agree": 4, "disagree": 0}, "on_each_pair's_order": {"agree": 5, "disagree": 0, "too_close_to_tell": 1}, "mean_difference": 0.0175, "mean_absolute_difference_as_percent_of_the_mean_size": 1.2, "mean_absolute_difference_in_changes_between_members_as_percent_of_their_mean_size": 6.2}}}, {"quantity": "the wurtzite phase's d33 with its plane clamped, in pm/V", "methods_and_checks": ["DFT, for one domain at 0 K, from structures that the learned potential PET-MAD proposed. Each functional has its own relaxations. Against measurements, the constants d of stress-free cells in r²SCAN+rVV10 had errors of −22 to +28% (9 values) in AlN and its alloys."], "members": [{"member": "n = 0 (Al48N48)", "r²SCAN+rVV10": 3.92, "r²SCAN": 3.81, "PBEsol": 4.48, "LDA": 4.43, "HSE06": 4.02}, {"member": "n = 1 (Al48N47As)", "r²SCAN+rVV10": 4.09, "r²SCAN": 3.97, "PBEsol": 4.68, "LDA": 4.64, "HSE06": 4.18}, {"member": "n = 2 (Al48N46As2)", "r²SCAN+rVV10": 3.78, "r²SCAN": 3.68, "PBEsol": 4.27, "LDA": 4.25, "HSE06": 3.85}, {"member": "n = 4 (Al48N44As4)", "r²SCAN+rVV10": 3.79, "r²SCAN": 3.71, "PBEsol": 4.25, "LDA": 4.25, "HSE06": 3.85}], "agreement": {"margin": 0.05, "all methods": {"on_each_member's_sign": {"agree": 4, "disagree": 0}, "on_each_pair's_order": {"agree": 5, "disagree": 0, "too_close_to_tell": 1}}, "r²SCAN against r²SCAN+rVV10": {"on_each_member's_sign": {"agree": 4, "disagree": 0}, "on_each_pair's_order": {"agree": 5, "disagree": 0, "too_close_to_tell": 1}, "mean_difference": -0.102, "mean_absolute_difference_as_percent_of_the_mean_size": 2.6, "mean_absolute_difference_in_changes_between_members_as_percent_of_their_mean_size": 12.3}, "PBEsol against r²SCAN+rVV10": {"on_each_member's_sign": {"agree": 4, "disagree": 0}, "on_each_pair's_order": {"agree": 5, "disagree": 0, "too_close_to_tell": 1}, "mean_difference": 0.525, "mean_absolute_difference_as_percent_of_the_mean_size": 13.5, "mean_absolute_difference_in_changes_between_members_as_percent_of_their_mean_size": 43.4}, "LDA against r²SCAN+rVV10": {"on_each_member's_sign": {"agree": 4, "disagree": 0}, "on_each_pair's_order": {"agree": 5, "disagree": 0, "too_close_to_tell": 1}, "mean_difference": 0.497, "mean_absolute_difference_as_percent_of_the_mean_size": 12.8, "mean_absolute_difference_in_changes_between_members_as_percent_of_their_mean_size": 29.2}, "HSE06 against r²SCAN+rVV10": {"on_each_member's_sign": {"agree": 4, "disagree": 0}, "on_each_pair's_order": {"agree": 5, "disagree": 0, "too_close_to_tell": 1}, "mean_difference": 0.08, "mean_absolute_difference_as_percent_of_the_mean_size": 2.1, "mean_absolute_difference_in_changes_between_members_as_percent_of_their_mean_size": 13.2}}}, {"quantity": "the wurtzite phase's thickness coupling kt², in %", "methods_and_checks": ["DFT, for one domain at 0 K, from structures that the learned potential PET-MAD proposed. Each functional has its own relaxations. Against measurements, the coupling of stress-free cells in r²SCAN+rVV10 had errors of −4 to +94% (7 values) in AlN and its alloys."], "members": [{"member": "n = 0 (Al48N48)", "r²SCAN+rVV10": 6.8, "r²SCAN": 6.4, "PBEsol": 7.6, "LDA": 7.9, "HSE06": 7.1}, {"member": "n = 1 (Al48N47As)", "r²SCAN+rVV10": 6.9, "r²SCAN": 6.5, "PBEsol": 7.6, "LDA": 8.0, "HSE06": 7.1}, {"member": "n = 2 (Al48N46As2)", "r²SCAN+rVV10": 5.8, "r²SCAN": 5.5, "PBEsol": 6.3, "LDA": 6.7, "HSE06": 5.9}, {"member": "n = 4 (Al48N44As4)", "r²SCAN+rVV10": 5.2, "r²SCAN": 5.0, "PBEsol": 5.6, "LDA": 6.0, "HSE06": 5.4}], "agreement": {"margin": 0.15, "all methods": {"on_each_member's_sign": {"agree": 4, "disagree": 0}, "on_each_pair's_order": {"agree": 5, "disagree": 0, "too_close_to_tell": 1}}, "r²SCAN against r²SCAN+rVV10": {"on_each_member's_sign": {"agree": 4, "disagree": 0}, "on_each_pair's_order": {"agree": 5, "disagree": 0, "too_close_to_tell": 1}, "mean_difference": -0.325, "mean_absolute_difference_as_percent_of_the_mean_size": 5.3, "mean_absolute_difference_in_changes_between_members_as_percent_of_their_mean_size": 11.5}, "PBEsol against r²SCAN+rVV10": {"on_each_member's_sign": {"agree": 4, "disagree": 0}, "on_each_pair's_order": {"agree": 5, "disagree": 0, "too_close_to_tell": 1}, "mean_difference": 0.6, "mean_absolute_difference_as_percent_of_the_mean_size": 9.7, "mean_absolute_difference_in_changes_between_members_as_percent_of_their_mean_size": 23.0}, "LDA against r²SCAN+rVV10": {"on_each_member's_sign": {"agree": 4, "disagree": 0}, "on_each_pair's_order": {"agree": 5, "disagree": 0, "too_close_to_tell": 1}, "mean_difference": 0.975, "mean_absolute_difference_as_percent_of_the_mean_size": 15.8, "mean_absolute_difference_in_changes_between_members_as_percent_of_their_mean_size": 18.0}, "HSE06 against r²SCAN+rVV10": {"on_each_member's_sign": {"agree": 4, "disagree": 0}, "on_each_pair's_order": {"agree": 5, "disagree": 0, "too_close_to_tell": 1}, "mean_difference": 0.2, "mean_absolute_difference_as_percent_of_the_mean_size": 3.2, "mean_absolute_difference_in_changes_between_members_as_percent_of_their_mean_size": 9.8}}}, {"quantity": "the wurtzite phase's C33, in GPa", "methods_and_checks": ["DFT, for one domain at 0 K, from structures that the learned potential PET-MAD proposed. Each functional has its own relaxations. Against measurements, the stiffness of stress-free cells in r²SCAN+rVV10 had errors of −16 to +14% (19 values) in AlN and its alloys."], "members": [{"member": "n = 0 (Al48N48)", "r²SCAN+rVV10": 384.0, "r²SCAN": 384.0, "PBEsol": 354.0, "LDA": 371.0, "HSE06": 381.0}, {"member": "n = 1 (Al48N47As)", "r²SCAN+rVV10": 372.0, "r²SCAN": 372.0, "PBEsol": 343.0, "LDA": 359.0, "HSE06": 369.0}, {"member": "n = 2 (Al48N46As2)", "r²SCAN+rVV10": 376.0, "r²SCAN": 375.0, "PBEsol": 348.0, "LDA": 364.0, "HSE06": 374.0}, {"member": "n = 4 (Al48N44As4)", "r²SCAN+rVV10": 366.0, "r²SCAN": 364.0, "PBEsol": 340.0, "LDA": 355.0, "HSE06": 364.0}], "agreement": {"margin": 1.5, "all methods": {"on_each_member's_sign": {"agree": 4, "disagree": 0}, "on_each_pair's_order": {"agree": 6, "disagree": 0}}, "r²SCAN against r²SCAN+rVV10": {"on_each_member's_sign": {"agree": 4, "disagree": 0}, "on_each_pair's_order": {"agree": 6, "disagree": 0}, "mean_difference": -0.75, "mean_absolute_difference_as_percent_of_the_mean_size": 0.2, "mean_absolute_difference_in_changes_between_members_as_percent_of_their_mean_size": 12.1}, "PBEsol against r²SCAN+rVV10": {"on_each_member's_sign": {"agree": 4, "disagree": 0}, "on_each_pair's_order": {"agree": 6, "disagree": 0}, "mean_difference": -28.2, "mean_absolute_difference_as_percent_of_the_mean_size": 7.5, "mean_absolute_difference_in_changes_between_members_as_percent_of_their_mean_size": 22.4}, "LDA against r²SCAN+rVV10": {"on_each_member's_sign": {"agree": 4, "disagree": 0}, "on_each_pair's_order": {"agree": 6, "disagree": 0}, "mean_difference": -12.2, "mean_absolute_difference_as_percent_of_the_mean_size": 3.3, "mean_absolute_difference_in_changes_between_members_as_percent_of_their_mean_size": 12.1}, "HSE06 against r²SCAN+rVV10": {"on_each_member's_sign": {"agree": 4, "disagree": 0}, "on_each_pair's_order": {"agree": 6, "disagree": 0}, "mean_difference": -2.5, "mean_absolute_difference_as_percent_of_the_mean_size": 0.7, "mean_absolute_difference_in_changes_between_members_as_percent_of_their_mean_size": 6.9}}}]}